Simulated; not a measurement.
{"formula": "YCuOSe", "space_group": "P4/nmm", "property": "quasiparticle band gap", "method": {"name": "G₀W₀ from r²SCAN with the DFT code's correction for the incomplete basis, without phonons or spin–orbit coupling, but for the values that name the coupling", "program": "The DFT code, with the basis correction from", "known_error": "In our tests on 40 compounds of Cu, G₀W₀ from r²SCAN with the basis correction and the self-energy's diagonal alone missed 26 measured band gaps by 0.3 eV on average (by 14% in the median) and by 0.8 at worst, and was too wide in 6 and too narrow in 20. It lay from 0.19 eV below to 0.78 eV above the 14 measured optical gaps, which excitons can lower, and differed from them by 7% in the median. Spin–orbit coupling was included in those tests."}, "notes": ["For the gap with spin–orbit coupling, each band edge is moved as the coupling moves it in r²SCAN."], "structure": {"origin_choice": 2, "cell": {"a": 3.872, "c": 8.737}, "sites": [["Y", "2c", 0.25, 0.25, 0.3723], ["Cu", "2a", 0.75, 0.25, 0], ["O", "2b", 0.75, 0.25, 0.5], ["Se", "2c", 0.25, 0.25, 0.8185]], "relaxed_in": "r²SCAN", "starting_structure": "a calculated one from the Materials Cloud three-dimensional crystals database, as copied in the data set Massive Atomic Diversity"}, "values": {"band_gap_eV": 2.58, "gap_type": "direct", "valence_top_at": "Γ", "conduction_bottom_at": "Γ", "least_direct_gap_eV": 2.58, "numerical_error_eV": 0.25, "quasiparticle_weight_at_valence_top": 0.74, "quasiparticle_weight_at_conduction_bottom": 0.81, "gap_between_the_same_states_in_r²SCAN_eV": 1.77, "gap_between_the_same_states_with_bare_exchange_eV": 10.5, "band_gap_with_spin_orbit_eV": 2.53, "least_direct_gap_with_spin_orbit_eV": 2.53}, "measured": ["Measured: band gap 2.58 eV (tetragonal layered LaCuOS-type, powder, diffuse reflectance).", "Measured: optical gap 2.58 eV (polycrystal, bulk).", "Measured: optical gap 2.58 eV (polycrystal, bulk sample).", "Measured: optical gap 2.58 eV (tetragonal, powder, direct, diffuse reflection)."], "ground_state": {"method": "r²SCAN", "program": "dft", "energy_above_hull_meV_per_atom": 13, "band_gap_eV": 1.77, "magnetic_order": "none"}, "notes_on_the_results": {"notes": ["On 64 k-points, with the screening and the empty bands cut off at 100 eV, G₀W₀'s gap is an unconverged 2.12 eV between the final edge states. Extrapolating the mesh, from 16 and 64 points, changes that by 0.00 eV. The DFT code's own correction for the incomplete basis, taken from two further runs on that finer mesh, one without it and one with it and with the program's own choice of bands and screening cutoff, changes it by +0.47 eV. The numerical error is about ±0.25 eV, mostly from the basis. The basis's share of that error isn't measured for this crystal, but is taken as 40% of the correction, and at least 0.25 eV.", "The compact d levels of Cu converge very slowly with the basis in GW, so where they form a band edge, the gap rests on the DFT code's correction for that basis, and may be off by a few tenths of an eV.", "As is usual, this G₀W₀ takes only the self-energy's diagonal, and linearises the quasiparticle equation. The weights Z are from the runs without the basis correction.", "The DFT code gives the quasiparticle levels and their correction for the basis, and our own scripts extrapolate them in k-points and interpolate them onto a denser mesh of k-points."]}, "run_times": {"this_property": ["G₀W₀@r²SCAN quasiparticle energies with their ground state, 2 runs (8 atoms, 349 bands, 100 eV screening cutoff): 17 s (16 k-points) and 39 s (64 k-points) on 4 vCPUs (Intel Xeon).", "r²SCAN single point with band energies (8 atoms, 72 k-points, bands at 6 k-points): 8 s on 4 vCPUs (Intel Xeon).", "G₀W₀@r²SCAN quasiparticle energies without the basis correction, with their ground state (8 atoms, 64 k-points, 349 bands, 100 eV screening cutoff): 95 s on 4 vCPUs (Intel Xeon).", "G₀W₀@r²SCAN quasiparticle energies with the basis correction, with their ground state (8 atoms, 64 k-points, 242 bands, 100 eV screening cutoff): 93 s on 4 vCPUs (Intel Xeon).", "r²SCAN+SOC single point with band energies (8 atoms, 72 k-points, with a search for the band edges over many further k-points): 13 s on 16 vCPUs (Intel Xeon).", "Together these used 20 vCPU-minutes."]}}